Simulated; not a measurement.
{"formula": "Be(H2PO2)2", "space_group": "P4_12_12", "property": "point defect", "of": {"defect": "F on O's site", "site": ["O", "8b", 0.0617, 0.7113, 0.9715]}, "method": {"name": "r²SCAN+rVV10 supercell at one k-point, searched from several starting structures in PBEsol, corrected for its size, and set against HSE06's band edges", "program": "VASP 6.6.1, with our DFT code for the band edges and the permittivity, and pydefect 0.10.1 for the correction"}, "notes": ["Charges from +1 to −1 were calculated, in a supercell of 176 atoms whose images lie 10.0 Å apart. There, at one mean-value k-point, away from Γ, VASP relaxed 13 defect structures with PBEsol, and then, with r²SCAN+rVV10, the best at each charge that the defect held. A relaxation stops, often at its first step in the second functional, once it is predicted to gain under 4 meV more in the first or 8 meV in the second, and that gain is counted. One that runs out of steps may have up to 50 meV left. The size correction (after Kumagai and Oba) uses a static permittivity of 3.9 to 4.2 by axis. Of two sites it is on the one that is lowest at a charge of +1, by 0.05 eV in PBEsol. Its other charges were started only there, and on another site its levels may differ.", "Only the nearest neighbours are listed, so longer bonds may be left out.", "The remaining notes are on the crystal's structure and ground state.", "The gap in r²SCAN+rVV10 is typically 20 to 30% too narrow, by our tests."], "caution": "Some of these results are doubtful; see the notes after them.", "values": {"stable_charges": null, "transition_levels": null, "formation_energy_with_fermi_level_at_valence_band_top_eV": null, "formation_energy_with_fermi_level_in_mid_gap_eV": null}, "structure": {"cell": {"a": 4.998, "c": 19.024}, "sites": [["Be", "4a", 0.01, 0.01, 0], ["H", "8b", 0.0075, 0.1623, 0.1851], ["H", "8b", 0.018, 0.4378, 0.3543], ["P", "8b", 0.0036, 0.4411, 0.1752], ["O", "8b", 0.0565, 0.2197, 0.9362], ["O", "8b", 0.0617, 0.7113, 0.9715]], "relaxed_in": "r²SCAN+rVV10", "starting_structure": "a measured one from the Crystallography Open Database"}, "ground_state": {"method": "r²SCAN+rVV10", "program": "our DFT code", "energy_above_hull_meV_per_atom": 32, "magnetic_order": "none"}, "notes_on_the_results": {"notes": ["The band edges are HSE06's, by our DFT code, 7.5 eV apart. Aligned by the mean electrostatic potential, HSE06's valence-band top lies 0.71 eV below r²SCAN+rVV10's, and its conduction-band bottom 0.39 eV above r²SCAN+rVV10's, whose gap is 6.42 eV with the supercell's settings. Unless it is said below, a deep level stays put while those edges move, so its depth changes by that edge's shift.", "The defect's levels aren't settled, since at a charge of +1 and 0 a run didn't finish or didn't settle.", "The study goes on without counting those runs of the defect, so none of the numbers below is settled. As the Fermi level rises through the gap, the defect's charge goes from +1 to −1. (+1/−1) lies 4.07 eV above the valence-band top and 3.45 eV below the conduction-band bottom. It takes more than one electron at once (negative U), and there the charge 0 lies 0.18 eV higher.", "At a charge of +1, it has 1 P at 1.63 Å, where O had 1 P at 1.51 Å and 1 Be at 1.61 Å (of which 1 Be is now 2.05 Å away), and lies 0.5 Å off the site. At a charge of −1, it has 1 Be at 1.50 Å, where O had 1 P at 1.51 Å and 1 Be at 1.61 Å (of which 1 P is now 2.78 Å away), and lies 1.1 Å off the site, and 2 H atoms have moved 0.9 Å off their sites.", "Formation energy, not settled: 1.61 eV with the Fermi level in mid-gap (−2.14 eV at the valence-band top and −1.52 eV at the conduction-band bottom), with chemical potentials, counted from the elements at 0 K, of −3.65 eV for F and −3.26 eV for O, in equilibrium with solid PH₃ from our own calculations, solid BeP₂O₆ from the Materials Project, solid Be₃(PO₄)₂·2H₂O from the Materials Project, solid BeF₂ from the Materials Project and solid P₁₅H (structure by analogy). By these energies the crystal can't form from H₂ and O₂ at 1000 K and 1 bar (−0.71 eV for H and −1.10 eV for O), so, of the growths that its competing phases allow, the one that needs the least of those gases is taken, whether or not it is the best. Where the energy is below zero, the defect would form until it had moved the Fermi level. These energies put the crystal 32 meV per atom above its competing phases of other formulas, so it is taken as level with them, which narrows the chemical potentials' range or fixes them.", "At a charge of −1 the defect can capture a hole from the valence-band top, which frees 3.89 eV. Its luminescence isn't settled, since its levels aren't, so these numbers are only for information. The atoms then move, by 5.2 amu^½ Å in mass-weighted distance, and give 1.38 eV to phonons, so the emission peaks at 2.51 eV. Of that relaxation, 0.18 eV is the correction for the cell's size, mostly for the ions' polarisation beyond it. The motion and its forces are only those within the cell. By the forces that set off that motion, the phonons' mean energy is 84 meV, and so the Huang–Rhys factor is 16. That makes the band 0.80 eV wide at half its height in the cold, and 0.83 eV at 300 K. The two states' parabolas cross 1.1 eV up, which is the classical barrier to capture without light. Any error in HSE06's gap passes into these energies. This capture is at the level (0/−1), 3.89 eV above the valence-band top and 3.62 eV below the conduction-band bottom. That isn't among the levels above, since the state at a charge of 0 misses being stable by 0.18 eV where it comes nearest. In that state, with one unpaired electron and 50% of the atoms' spin on one P, it has 1 Be at 1.58 Å, where O had 1 P at 1.51 Å and 1 Be at 1.61 Å (of which 1 P is now 2.15 Å away), and lies 0.6 Å off the site.", "At a charge of +1, 0 and −1 at least one starting structure didn't settle, or rearranged the whole cell, and is left out.", "The remaining notes are on the crystal's structure and ground state.", "Its volume ends 6% smaller than in the measured structure from which it began. The calculation leaves out thermal and zero-point expansion."], "on_the_method": {"known_error": "Twenty donors' levels were 0.15 eV from measured ones on average, but the seven deeper than 0.1 eV were 0.4 off and the worst 1.4; formation energies were 0.5 eV off for Schottky and Frenkel pairs, nearly all in halides, and a like calculation of neutral oxygen vacancies was 0.8 eV off."}}, "run_times": {"this_property": ["Our DFT code, r²SCAN single point (44 atoms, 32 k-points): 18 s on 4 vCPUs (AMD EPYC).", "Our DFT code, r²SCAN single point (44 atoms, 98 k-points): 16 s on 16 vCPUs (AMD EPYC).", "Our DFT code, r²SCAN single point with band energies (44 atoms, 32 k-points, bands at 26 k-points): 21 s on 16 vCPUs (AMD EPYC).", "Our DFT code, r²SCAN single point with band energies (44 atoms, 32 k-points, bands at 3 k-points): 21 s on 4 vCPUs (AMD EPYC).", "Our DFT code, HSE06 single point (44 atoms, 16 k-points): 65 s on 16 vCPUs (Intel Xeon).", "Our DFT code, r²SCAN single point with band energies (44 atoms, 36 k-points, bands at 4 k-points): 23 s on 4 vCPUs (Intel Xeon).", "Our DFT code, r²SCAN DFPT Γ-point phonons, permittivity and Born charges with their ground state (44 atoms, 32 k-points, further k-points of its own for the field's response): 2.6 min on 16 vCPUs (Intel Xeon).", "pydefect, finite-size charge corrections, 12 runs: 2 to 4 s each on 4 vCPUs (AMD EPYC), summing to 34 s.", "Its runs, timed or not, include those on the perfect crystal, and any on an element, but not those behind its hull of competing phases."]}}